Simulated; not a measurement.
{"subject": "A step of wet etching: the Ge–O bond of GeH₃–OH, attacked in water by HF, with 3 further water molecules", "context": "The molecule can be a dissolved product of etching. The etchant is met in dilute HF. Clusters and etchants are crossed systematically, so this needn't be a workable etch, and one step's rate isn't a film's etch rate.", "cluster_smiles": "[GeH3:1][OH:2]", "etchant_smiles": "[FH:3]", "numbered_atoms": "1 is the centre, 2 leaves it, and 3 or an atom like it attacks. Protons on N, O, S and halogens are free to move, so the names are of the starting forms.", "total_charge": 0, "method": {"search": "A learned potential (OrbMol-v2), with a correction for the solvent that we fitted to DFT, searched at random for the complexes, intermediates and saddles, with protons passing directly or by way of the other molecules. It kept only paths on which the named etchant breaks the named bond, though a water may bind the centre too, and which leave the cluster's other bonds whole. So an attack by another of the molecules, on another bond or on a capping group may be faster. Most of that search ran on a quicker network that we taught to copy the potential, which then refined the lowest. All structures are closed shells, so no path by way of radicals, or of the solid's own electrons and holes, was searched.", "structures_and_vibrations": "B3LYP-D4 in PySCF, in a C-PCM continuum of water with SMD's radii (but at least 2 Å for metals), then converged the lowest candidates, followed each saddle downhill to both its ends by relaxations in short steps, and gave the vibrations, by differences of its forces. Its basis is def2-SVP on H to F, and def2-TZVP on heavier atoms without the main groups' f functions, with diffuse functions on N, chalcogens and halogens. Every structure, vibration and energy here is from DFT or beyond. ", "energies": "Final energies are single points by PySCF, in the def2-TZVPD basis with density fitting, in SMD's continuum of water at 25 °C, with SMD18's radii for Br and I and at least 2 Å for each metal. Elements past Kr have def2's scalar-relativistic core potentials, and there is no other relativity, no spin–orbit coupling and no counterpoise correction. The second continuum is C-PCM, with 1.2 times the van der Waals radii (1.32 Å for H, and at least 2.4 Å for metals) and no surface tensions. The values in a vacuum are on the same structures. There most ions with two or more negative charges don't bind their last electrons, which only the basis holds in. CCSD(T) is a composite estimate of its basis limit in a vacuum, with ωB97M-V's solvation energy added: Hartree–Fock in quadruple zeta, MP2's correlation extrapolated from triple and quadruple zeta (both by PySCF), and Psi4's DLPNO-CCSD(T) less its local MP2 in triple zeta, with its normal cut-offs, but for a tight one on pairs and looser ones on triples. The bases are jun-cc-pV(n+d)Z for H, B to F and Al to Cl, cc-pwCVnZ for the d block, and aug-cc-pwCVnZ less its highest diffuse shell for the heavier p block, with core potentials from Cu on. The d block's outer cores and the heavier p block's d shells are correlated, and other cores are frozen. On 14 small reactions of ours, the local approximation was 0.014 eV (0.6% of their mean size) from canonical CCSD(T) on average, and at most 0.04 eV (3%), and bound every complex a little too weakly.", "charges_and_bond_orders": "Charges, Wiberg's bond orders (both in intrinsic atomic orbitals) and frontier levels are ωB97M-V's in SMD. Atoms are numbered by their lines in that point's own structure, and angles are in degrees.", "free_energies": "A free energy adds to each method's energy the zero-point and thermal terms of a rigid rotor and harmonic oscillator, with Grimme's free-rotor entropy for soft modes, at 1 mol/L. Each state is the lowest arrangement that was found for it, with no symmetry number or entropy of conformers, so values are for one bond. Changes of conformer and of hydrogen bonds, the moves of protons away from an intermediate's centre or within the reactants' and products' complexes, and a metal's uptake of water are all taken to be fast.", "barriers_and_rates": "The barrier is the largest rise in free energy along the path, from the separate reactants, their complex, or any intermediate that is reached before that rise's top. B3LYP-D4, with estimated thermal terms, judges which minima off the path are so reached. But where such a minimum seemed deep enough to raise the barrier, and its way in lay within about 30 kJ/mol of that top, ωB97M-V at 25 °C settles it for all methods. Every method's barrier is along the path that is lowest by ωB97M-V, which needn't be its own lowest. Rates are Eyring's, with no tunnelling or recrossing. The continuum is that of pure water at 25 °C at every temperature, which is a rough stand-in for a hot or concentrated bath, and its own entropy is counted in the energy. Bringing molecules together costs a gas's entropy here, so a barrier from the separate reactants probably grows too fast with temperature, by roughly 15 kJ/mol in 100 K, and these rates give no reliable activation energy."}, "known_errors": "These calculations missed their check against measurements, in every method. On 31 measured rates of molecules in water, ωB97M-V's barriers are 13 kJ/mol (17%) off on average, which is over a hundredfold in rate. It orders 49 of 53 clearly different pairs of molecules' rates rightly, but its differences are about as far off as the measured ones are large. Against 19 etch rates of Si, Ge and their compounds, each taken as one site's barrier, it's 27 kJ/mol (30%) off, and orders only 16 of 21 clear pairs rightly, so it doesn't predict selectivities. Its 22 activation energies are 30 kJ/mol (51%) too low on average. No molecule tested an oxidation, fluoride's attack on Si, or any bond of Si or Ge but Si–O, and nothing tested HfO₂, ZrO₂, a low-k film or any III–V compound but AlN. In our own tests, three new searches in place of the one, with an earlier and less thorough way of following them up, moved 102 barriers by 4 kJ/mol (6%) on average, 13 of them by over 10, and by at most 26. Converging and vibrating the structures again in a triple-zeta basis on every atom moved 21 smaller cases' barriers by 1.2 kJ/mol (1.4%) on average, and by at most 4. The forces leave out the grid's response. Adding it, on a finer grid, moved 34 structures' free energies by 0.3 kJ/mol on average (0.4% of a typical barrier), and by at most 3.", "separate_reactants": {"about": "The zero of every level is the cluster alone at 1 mol/L, and the etchant together with its waters at 1 mol/L, each in the continuum.", "cluster": {"centre": "Ge2", "centre's_charge": 0.84, "centre's_neighbours": [{"atoms": "Ge2–O1", "group": "OH, which leaves", "length_ang": 1.828, "bond_order": 0.74, "charge": -0.9, "hydrogen_bonds_accepted": 0}, {"atoms": "Ge2–H4", "group": "H", "length_ang": 1.539, "bond_order": 0.93, "charge": -0.12, "angle_from_the_leaving_atom": 108}, {"atoms": "Ge2–H5", "group": "H", "length_ang": 1.533, "bond_order": 0.95, "charge": -0.1, "angle_from_the_leaving_atom": 103}, {"atoms": "Ge2–H6", "group": "H", "length_ang": 1.539, "bond_order": 0.93, "charge": -0.12, "angle_from_the_leaving_atom": 108}], "highest_filled_eV": -10.679, "lowest_empty_eV": 1.198}, "etchant_with_its_waters": {"molecules": "HF + 3 H₂O", "highest_filled_eV": -11.694}}, "mechanism": "associative: the centre takes a new group, and the bond breaks afterwards", "lowest_path_found": [{"point": "the reactants' complex", "molecules": "GeH₄O + HF + 3 H₂O", "free_energy_at_25_C_kJ_per_mol": {"ωB97M-V": 15.8, "PBE0-D3(BJ)": 11.9, "r²SCAN-D4": 12.0, "LC-ωPBE-D3(BJ)": 15.0, "CCSD(T)": 18.2, "ωB97M-V in C-PCM": 14.3}, "energy_without_thermal_terms_by_ωB97M-V_kJ_per_mol": -24.5, "centre": "Ge1", "centre's_charge": 0.83, "centre's_neighbours": [{"atoms": "Ge1–O2", "group": "OH, which leaves", "length_ang": 1.848, "bond_order": 0.69, "charge": -0.8, "hydrogen_bonds_accepted": 1}, {"atoms": "Ge1–H7", "group": "H", "length_ang": 1.533, "bond_order": 0.95, "charge": -0.1, "angle_from_the_leaving_atom": 106}, {"atoms": "Ge1–H8", "group": "H", "length_ang": 1.535, "bond_order": 0.94, "charge": -0.11, "angle_from_the_leaving_atom": 107}, {"atoms": "Ge1–H9", "group": "H", "length_ang": 1.531, "bond_order": 0.96, "charge": -0.09, "angle_from_the_leaving_atom": 103}]}, {"point": "saddle 1", "what": "Between the two ends of its descents, Ge1–F3 forms, H11 moves from F3 to O4 and H12 moves from O4 to O6.", "unstable_mode_per_cm": "190i", "that_mode_mostly_changes": ["O4–H12", "O6–H12"], "free_energy_at_25_C_kJ_per_mol": {"ωB97M-V": 64.9, "PBE0-D3(BJ)": 61.1, "r²SCAN-D4": 52.7, "LC-ωPBE-D3(BJ)": 63.6, "CCSD(T)": 82.7, "ωB97M-V in C-PCM": 68.3}, "energy_without_thermal_terms_by_ωB97M-V_kJ_per_mol": 15.1, "note": "By ωB97M-V, with the thermal terms, it lies under a neighbouring minimum, and so is no barrier from that side.", "centre": "Ge1", "centre's_charge": 0.81, "centre's_neighbours": [{"atoms": "Ge1–O2", "group": "OH, which leaves", "length_ang": 1.937, "bond_order": 0.55, "charge": -0.9, "hydrogen_bonds_accepted": 1}, {"atoms": "Ge1–F3", "group": "F", "length_ang": 2.2, "bond_order": 0.24, "charge": -0.7, "hydrogen_bonds_accepted": 1, "angle_from_the_leaving_atom": 172}, {"atoms": "Ge1–H7", "group": "H", "length_ang": 1.529, "bond_order": 0.94, "charge": -0.12, "angle_from_the_leaving_atom": 92}, {"atoms": "Ge1–H8", "group": "H", "length_ang": 1.534, "bond_order": 0.94, "charge": -0.11, "angle_from_the_leaving_atom": 100}, {"atoms": "Ge1–H9", "group": "H", "length_ang": 1.533, "bond_order": 0.93, "charge": -0.13, "angle_from_the_leaving_atom": 97}], "other_changing_bonds": [{"atoms": "F3–H11", "length_ang": 1.465, "bond_order": 0.18}, {"atoms": "O4–H11", "length_ang": 1.027, "bond_order": 0.66}, {"atoms": "O4–H12", "length_ang": 1.328, "bond_order": 0.32}, {"atoms": "O6–H12", "length_ang": 1.118, "bond_order": 0.51}]}, {"point": "intermediate 1", "what": "an adduct", "molecules": "GeH₄OF⁻ + H₃O⁺ + 2 H₂O", "free_energy_at_25_C_kJ_per_mol": {"ωB97M-V": 65.9, "PBE0-D3(BJ)": 62.5, "r²SCAN-D4": 54.1, "LC-ωPBE-D3(BJ)": 65.0, "CCSD(T)": 83.8, "ωB97M-V in C-PCM": 69.7}, "energy_without_thermal_terms_by_ωB97M-V_kJ_per_mol": 14.8, "centre": "Ge1", "centre's_charge": 0.82, "centre's_neighbours": [{"atoms": "Ge1–O2", "group": "OH, which leaves", "length_ang": 1.947, "bond_order": 0.54, "charge": -0.9, "hydrogen_bonds_accepted": 1}, {"atoms": "Ge1–F3", "group": "F", "length_ang": 2.166, "bond_order": 0.26, "charge": -0.7, "hydrogen_bonds_accepted": 1, "angle_from_the_leaving_atom": 172}, {"atoms": "Ge1–H7", "group": "H", "length_ang": 1.53, "bond_order": 0.94, "charge": -0.12, "angle_from_the_leaving_atom": 91}, {"atoms": "Ge1–H8", "group": "H", "length_ang": 1.534, "bond_order": 0.94, "charge": -0.11, "angle_from_the_leaving_atom": 100}, {"atoms": "Ge1–H9", "group": "H", "length_ang": 1.534, "bond_order": 0.93, "charge": -0.13, "angle_from_the_leaving_atom": 96}]}, {"point": "saddle 2", "what": "Between the two ends of its descents, H15 moves from O5 to O2 and H17 moves from O6 to O5.", "unstable_mode_per_cm": "220i", "that_mode_mostly_changes": ["O5–H17", "O6–H17"], "free_energy_at_25_C_kJ_per_mol": {"ωB97M-V": 65.3, "PBE0-D3(BJ)": 61.2, "r²SCAN-D4": 52.2, "LC-ωPBE-D3(BJ)": 64.0, "CCSD(T)": 84.2, "ωB97M-V in C-PCM": 68.5}, "energy_without_thermal_terms_by_ωB97M-V_kJ_per_mol": 15.1, "note": "By ωB97M-V, with the thermal terms, it lies under a neighbouring minimum, and so is no barrier from that side.", "centre": "Ge1", "centre's_charge": 0.82, "centre's_neighbours": [{"atoms": "Ge1–O2", "group": "OH, which leaves", "length_ang": 1.968, "bond_order": 0.51, "charge": -0.89, "hydrogen_bonds_accepted": 1}, {"atoms": "Ge1–F3", "group": "F", "length_ang": 2.116, "bond_order": 0.28, "charge": -0.7, "hydrogen_bonds_accepted": 1, "angle_from_the_leaving_atom": 172}, {"atoms": "Ge1–H7", "group": "H", "length_ang": 1.531, "bond_order": 0.93, "charge": -0.12, "angle_from_the_leaving_atom": 90}, {"atoms": "Ge1–H8", "group": "H", "length_ang": 1.534, "bond_order": 0.94, "charge": -0.11, "angle_from_the_leaving_atom": 98}, {"atoms": "Ge1–H9", "group": "H", "length_ang": 1.534, "bond_order": 0.92, "charge": -0.13, "angle_from_the_leaving_atom": 95}], "other_changing_bonds": [{"atoms": "O2–H15", "length_ang": 1.536, "bond_order": 0.2}, {"atoms": "O5–H15", "length_ang": 1.031, "bond_order": 0.65}, {"atoms": "O5–H17", "length_ang": 1.323, "bond_order": 0.33}, {"atoms": "O6–H17", "length_ang": 1.121, "bond_order": 0.51}]}, {"point": "intermediate 2", "what": "an adduct", "molecules": "GeH₅OF + 3 H₂O", "free_energy_at_25_C_kJ_per_mol": {"ωB97M-V": 5.5, "PBE0-D3(BJ)": 11.5, "r²SCAN-D4": 8.4, "LC-ωPBE-D3(BJ)": 10.8, "CCSD(T)": 12.5, "ωB97M-V in C-PCM": 1.9}, "energy_without_thermal_terms_by_ωB97M-V_kJ_per_mol": -42.6, "centre": "Ge1", "centre's_charge": 0.84, "centre's_neighbours": [{"atoms": "Ge1–O2", "group": "OH₂, which leaves", "length_ang": 2.344, "bond_order": 0.23, "charge": -0.74, "hydrogen_bonds_accepted": 0}, {"atoms": "Ge1–F3", "group": "F", "length_ang": 1.9, "bond_order": 0.45, "charge": -0.63, "hydrogen_bonds_accepted": 1, "angle_from_the_leaving_atom": 176}, {"atoms": "Ge1–H7", "group": "H", "length_ang": 1.526, "bond_order": 0.94, "charge": -0.1, "angle_from_the_leaving_atom": 81}, {"atoms": "Ge1–H8", "group": "H", "length_ang": 1.527, "bond_order": 0.94, "charge": -0.1, "angle_from_the_leaving_atom": 85}, {"atoms": "Ge1–H9", "group": "H", "length_ang": 1.527, "bond_order": 0.95, "charge": -0.09, "angle_from_the_leaving_atom": 86}], "imaginary_modes_counted_as_real_per_cm": ["10i"]}, {"point": "held point 1", "what": "No lower saddle was found for this part, in which Ge1–O2 breaks. In its place this is the structure relaxed with Ge1–O2 held apart, from which DFT falls to the bonded side when it's let go.", "force_left_on_that_bond_eV_per_ang": 0.04, "free_energy_at_25_C_kJ_per_mol": {"ωB97M-V": 13.8, "PBE0-D3(BJ)": 17.7, "r²SCAN-D4": 17.8, "LC-ωPBE-D3(BJ)": 16.5, "CCSD(T)": 16.3, "ωB97M-V in C-PCM": 13.2}, "energy_without_thermal_terms_by_ωB97M-V_kJ_per_mol": -29.5, "centre": "Ge1", "centre's_charge": 0.9, "centre's_neighbours": [{"atoms": "Ge1–O2", "group": "OH₂, which leaves", "length_ang": 3.459, "bond_order": 0, "charge": -0.79, "hydrogen_bonds_accepted": 1}, {"atoms": "Ge1–F3", "group": "F", "length_ang": 1.81, "bond_order": 0.59, "charge": -0.61, "hydrogen_bonds_accepted": 0, "angle_from_the_leaving_atom": 173}, {"atoms": "Ge1–H7", "group": "H", "length_ang": 1.531, "bond_order": 0.94, "charge": -0.1, "angle_from_the_leaving_atom": 72}, {"atoms": "Ge1–H8", "group": "H", "length_ang": 1.529, "bond_order": 0.94, "charge": -0.1, "angle_from_the_leaving_atom": 83}, {"atoms": "Ge1–H9", "group": "H", "length_ang": 1.531, "bond_order": 0.94, "charge": -0.1, "angle_from_the_leaving_atom": 74}]}, {"point": "the products' complex", "molecules": "GeH₃F + 4 H₂O", "free_energy_at_25_C_kJ_per_mol": {"ωB97M-V": 10.7, "PBE0-D3(BJ)": 13.8, "r²SCAN-D4": 13.6, "LC-ωPBE-D3(BJ)": 14.9, "CCSD(T)": 12.9, "ωB97M-V in C-PCM": 18.3}, "energy_without_thermal_terms_by_ωB97M-V_kJ_per_mol": -37.2, "centre": "Ge1", "centre's_charge": 0.9, "centre's_neighbours": [{"atoms": "Ge1–O2", "group": "OH₂, which leaves", "length_ang": 3.771, "bond_order": 0, "charge": -0.8, "hydrogen_bonds_accepted": 1}, {"atoms": "Ge1–F3", "group": "F", "length_ang": 1.819, "bond_order": 0.57, "charge": -0.59, "hydrogen_bonds_accepted": 1}, {"atoms": "Ge1–H7", "group": "H", "length_ang": 1.531, "bond_order": 0.94, "charge": -0.1}, {"atoms": "Ge1–H8", "group": "H", "length_ang": 1.529, "bond_order": 0.95, "charge": -0.09}, {"atoms": "Ge1–H9", "group": "H", "length_ang": 1.531, "bond_order": 0.95, "charge": -0.08}], "imaginary_modes_counted_as_real_per_cm": ["22i"]}], "barrier": {"at_25_C_kJ_per_mol": {"ωB97M-V": 65.9, "PBE0-D3(BJ)": 62.5, "r²SCAN-D4": 54.1, "LC-ωPBE-D3(BJ)": 65.0, "CCSD(T)": 84.2, "ωB97M-V in C-PCM": 69.7}, "range_over_the_methods_kJ_per_mol": 30.1, "that_range_as_percent_of_ωB97M-V's_barrier": 46, "by_ωB97M-V_it_runs": "from the separate reactants to intermediate 1", "its_parts_by_ωB97M-V_kJ_per_mol": {"energy_in_a_vacuum": 42.2, "the_continuum": -27.3, "zero_point_energy": 6.0, "thermal_enthalpy": -0.7, "minus_T_times_entropy": 45.8}, "the_same_rise_by_the_structures'_B3LYP-D4_kJ_per_mol": 61.7}, "rates": [{"celsius": 25, "barrier_by_ωB97M-V_kJ_per_mol": 65.9, "log10_of_the_rate_per_second_with_1_mol_per_L_of_etchant": {"ωB97M-V": 1.2, "PBE0-D3(BJ)": 1.8, "r²SCAN-D4": 3.3, "LC-ωPBE-D3(BJ)": 1.4, "CCSD(T)": -2.0, "ωB97M-V in C-PCM": 0.6}, "log10_of_the_dilute_rate_constant_from_the_separate_reactants_by_ωB97M-V_L_per_mol_s": 1.2}, {"celsius": 80, "barrier_by_ωB97M-V_kJ_per_mol": 74.8, "log10_of_the_rate_per_second_with_1_mol_per_L_of_etchant": {"ωB97M-V": 1.8, "PBE0-D3(BJ)": 2.3, "r²SCAN-D4": 3.6, "LC-ωPBE-D3(BJ)": 1.9, "CCSD(T)": -1.0, "ωB97M-V in C-PCM": 1.2}}], "other_minima": [{"point": "intermediate 3", "what": "an adduct", "molecules": "GeH₇O₂⁺ + F⁻ + 2 H₂O", "free_energy_at_25_C_kJ_per_mol": {"ωB97M-V": 34.1, "PBE0-D3(BJ)": 34.9, "r²SCAN-D4": 30.8, "LC-ωPBE-D3(BJ)": 35.3, "CCSD(T)": 44.7, "ωB97M-V in C-PCM": 32.1}, "energy_without_thermal_terms_by_ωB97M-V_kJ_per_mol": -13.3, "centre": "Ge1", "centre's_charge": 0.79, "centre's_neighbours": [{"atoms": "Ge1–O2", "group": "OH₂, which leaves", "length_ang": 2.291, "bond_order": 0.26, "charge": -0.73, "hydrogen_bonds_accepted": 0}, {"atoms": "Ge1–O5", "group": "OH₂", "length_ang": 2.012, "bond_order": 0.46, "charge": -0.74, "hydrogen_bonds_accepted": 0, "angle_from_the_leaving_atom": 175}, {"atoms": "Ge1–H7", "group": "H", "length_ang": 1.523, "bond_order": 0.95, "charge": -0.09, "angle_from_the_leaving_atom": 86}, {"atoms": "Ge1–H8", "group": "H", "length_ang": 1.525, "bond_order": 0.94, "charge": -0.1, "angle_from_the_leaving_atom": 82}, {"atoms": "Ge1–H9", "group": "H", "length_ang": 1.525, "bond_order": 0.95, "charge": -0.08, "angle_from_the_leaving_atom": 88}]}], "net_reaction": {"about": "That bond's reaction with the neutral reagent, between separate molecules in the continuum with no explicit water, each at 1 mol/L but for water, which is pure. Against eight measured equilibria, ωB97M-V's net reactions are 28 kJ/mol (109%) too favourable for the four in which HF replaces a borate's OH, and 6 (47%) off on average for the rest. Against the NBS tables (Wagman et al., J. Phys. Chem. Ref. Data 11, Suppl. 2, 1982), ωB97M-V in SMD hydrates a lone HF 14 kJ/mol (43%) too weakly, and a water 4 kJ/mol (16%) too strongly, which by itself makes the side with HF too high.", "smiles": "F + [OH][GeH3] >> O + [F][GeH3]", "free_energy_at_25_C_kJ_per_mol": {"ωB97M-V": -31.8, "PBE0-D3(BJ)": -29.4, "r²SCAN-D4": -32.0, "LC-ωPBE-D3(BJ)": -31.5, "CCSD(T)": -27.8, "ωB97M-V in C-PCM": -27.9}, "energy_without_thermal_terms_by_ωB97M-V_kJ_per_mol": -41.0}, "other_saddles_or_held_points": {"about": "These are the structures' own B3LYP-D4 energies, with no thermal terms, above the reactants' complex. None is on the paths above.", "list": [{"between": ["the reactants' complex", "intermediate 3"], "is_a_saddle": true, "energy_kJ_per_mol": 30.5, "changing_bonds_ang": ["Ge–O 2.66", "O–H 1.22", "F–H 1.32", "O–H 1.20", "O–H 1.08"]}, {"between": ["intermediate 2", "an adduct"], "is_a_saddle": true, "energy_kJ_per_mol": 58.5, "changing_bonds_ang": ["Ge–F 2.77"]}, {"between": ["the reactants' complex", "the products' complex"], "is_a_saddle": true, "energy_kJ_per_mol": 58.6, "changing_bonds_ang": ["Ge–O 2.09", "Ge–F 1.98", "F–H 2.16"]}, {"between": ["the reactants' complex", "intermediate 2"], "is_a_saddle": true, "energy_kJ_per_mol": 58.8, "changing_bonds_ang": ["Ge–F 2.83", "O–H 1.05", "O–H 1.49"]}, {"between": ["intermediate 3", "a side reaction's product"], "is_a_saddle": false, "energy_kJ_per_mol": 84.0, "changing_bonds_ang": ["Ge–O 3.46"]}]}, "starts_in_the_search": 9896, "series": ["Ge–OH, with H or SiH₃ on the centre, in which what changes is the number of SiH₃ groups on the centre", "Ge–OH, with H or GeH₃ on the centre, in which what changes is the number of GeH₃ groups on the centre", "GeH₃–OH with each etchant"], "structures_ang": {"the separate cluster": ["O -0.482 -0.169 1.288", "Ge -0.008 0.137 -0.451", "H 0.224 -0.626 1.773", "H 1.264 1.003 -0.460", "H -1.227 0.875 -1.015", "H 0.228 -1.221 -1.135"], "the reactants' complex": ["Ge 0.401 -2.375 -0.256", "O -0.182 -1.262 1.099", "F -2.283 -0.180 0.809", "O 1.067 1.846 -0.944", "O -1.644 1.535 -1.217", "O 1.612 0.678 1.451", "H 1.588 -3.153 0.323", "H 0.797 -1.477 -1.436", "H -0.824 -3.248 -0.539", "H 0.489 -0.547 1.306", "H -1.359 -0.668 0.942", "H -1.949 0.959 -0.482", "H 1.392 1.310 2.152", "H 1.448 1.162 0.599", "H 0.091 1.736 -1.070", "H -2.114 2.374 -1.092", "H 1.471 1.311 -1.644"], "saddle 1": ["Ge 0.176 -0.694 -1.530", "O 1.938 0.108 -1.576", "F -1.808 -1.580 -1.183", "O -2.115 -0.734 1.139", "O 1.803 1.210 0.826", "O -0.576 1.067 1.733", "H 0.528 -1.512 -0.287", "H 0.163 -1.404 -2.889", "H -0.614 0.615 -1.415", "H 2.013 0.771 -2.279", "H -2.016 -1.112 0.189", "H -1.238 0.222 1.419", "H -1.988 -1.479 1.747", "H 2.421 0.735 1.402", "H 1.936 0.823 -0.095", "H -1.001 1.902 1.473", "H 0.378 1.065 1.324"], "intermediate 1": ["Ge 0.161 -0.711 -1.530", "O 1.924 0.115 -1.559", "F -1.785 -1.608 -1.214", "O -2.128 -0.736 1.126", "O 1.786 1.210 0.823", "O -0.551 1.074 1.743", "H 0.531 -1.526 -0.289", "H 0.184 -1.405 -2.898", "H -0.628 0.599 -1.415", "H 1.996 0.782 -2.260", "H -2.023 -1.122 0.191", "H -1.191 0.265 1.428", "H -2.028 -1.480 1.740", "H 2.408 0.739 1.399", "H 1.913 0.817 -0.102", "H -0.982 1.912 1.502", "H 0.413 1.075 1.318"], "saddle 2": ["Ge 0.128 -0.745 -1.518", "O 1.882 0.150 -1.516", "F -1.750 -1.680 -1.244", "O -2.152 -0.742 1.112", "O 1.765 1.218 0.813", "O -0.494 1.096 1.731", "H 0.531 -1.531 -0.268", "H 0.230 -1.428 -2.888", "H -0.676 0.558 -1.426", "H 1.941 0.825 -2.209", "H -2.041 -1.154 0.201", "H -1.115 0.323 1.430", "H -2.089 -1.477 1.742", "H 2.378 0.735 1.389", "H 1.869 0.814 -0.131", "H -0.939 1.930 1.503", "H 0.531 1.105 1.276"], "intermediate 2": ["Ge -1.012 0.816 1.161", "O -2.420 0.695 -0.709", "F 0.174 0.805 2.645", "O 2.297 -0.536 1.615", "O -0.769 -0.703 -2.305", "O 1.687 -0.739 -1.083", "H -1.081 -0.701 1.016", "H -0.094 1.615 0.239", "H -2.171 1.543 1.839", "H -1.869 0.194 -1.372", "H 1.874 -0.671 -0.115", "H 3.101 -0.004 1.718", "H 0.095 -0.753 -1.824", "H -1.060 -1.623 -2.398", "H 1.595 -0.028 2.078", "H -2.584 1.564 -1.109", "H 2.239 -1.472 -1.395"], "held point 1": ["Ge 0.425 2.384 -0.206", "O -1.090 -0.151 1.593", "F 1.170 3.845 -0.974", "O 0.742 -1.758 -1.428", "O 1.452 -1.079 1.143", "O -1.749 -0.667 -1.022", "H 0.989 2.398 1.217", "H 0.919 1.228 -1.077", "H -1.079 2.655 -0.297", "H -1.549 -0.686 2.257", "H 1.289 -1.369 0.211", "H 1.207 -1.213 -2.081", "H -0.171 -1.378 -1.381", "H 1.703 -1.885 1.619", "H -0.171 -0.516 1.550", "H -2.463 -1.322 -1.068", "H -1.624 -0.487 -0.057"], "the products' complex": ["Ge -1.878 0.199 -1.576", "O -0.263 -1.535 1.358", "F -2.408 -1.083 -0.399", "O 1.556 -1.269 -0.696", "O 0.339 1.038 2.199", "O 1.961 1.360 0.000", "H -0.947 -0.554 -2.530", "H -1.186 1.234 -0.689", "H -3.195 0.664 -2.202", "H -0.117 -0.628 1.721", "H 0.894 -1.448 0.020", "H 1.044 -1.308 -1.518", "H 2.897 1.481 0.221", "H 0.929 1.252 1.434", "H 1.888 0.424 -0.315", "H -1.100 -1.467 0.861", "H -0.414 1.642 2.111"], "intermediate 3": ["Ge 0.821 -0.187 -1.209", "O 2.424 0.344 0.339", "F -2.612 -0.488 -1.028", "O 0.697 0.583 2.372", "O -0.713 -0.646 -2.427", "O -1.850 0.140 1.424", "H 0.514 -1.381 -0.315", "H 0.303 1.200 -0.845", "H 1.928 -0.306 -2.252", "H -1.646 -0.571 -1.816", "H -0.802 -0.041 -3.182", "H -2.303 -0.496 1.998", "H -0.204 0.424 1.992", "H 0.656 1.470 2.759", "H 3.033 -0.389 0.522", "H -2.121 -0.109 0.500", "H 1.874 0.453 1.167"]}, "run_times": ["search by a learned potential (OrbMol-v2) plus a model of solvation, 2 runs (11 to 17 atoms): 238 to 923 s each on 16 vCPUs (AMD EPYC).", "convergence of saddles, with the descents to their ends, by B3LYP-D4 in C-PCM water, in PySCF, 10 runs (17 atoms): 99 to 869 s each on 4 vCPUs (AMD EPYC).", "relaxation of the lowest candidates by B3LYP-D4 in C-PCM water, in PySCF, 10 runs (2 to 17 atoms): 12 to 358 s each on 4 vCPUs (AMD EPYC).", "vibrations by B3LYP-D4 in C-PCM water, in PySCF, 8 runs (17 atoms): 116 to 223 s each on 16 vCPUs (AMD EPYC, Intel Xeon).", "def2-TZVPD single points in PySCF, in four functionals in SMD water, and in ωB97M-V also in C-PCM and a vacuum, 15 runs (2 to 17 atoms): 11 to 265 s each on 4 vCPUs (AMD EPYC, Intel Xeon).", "search by a learned potential (OrbMol-v2) plus a model of solvation, 4 runs (2 to 6 atoms): 10 to 14 s each on 4 vCPUs (AMD EPYC).", "vibrations by B3LYP-D4 in C-PCM water, in PySCF, 5 runs (2 to 11 atoms): 7 to 113 s each on 4 vCPUs (AMD EPYC)."]}